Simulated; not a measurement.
{"series": "Core levels after adsorption of NMe3 on amorphous SiO₂", "what_changes": "how the surface is ended", "about": "These values are gathered from the members' own records, and the series may have further members that aren't given here. A pair of members is compared in the methods that have both. The methods disagree on it if two put it in opposite orders, each by more than any stated margin, and it's otherwise too close to tell if one is within that margin. Signs are counted likewise. A percentage is null where the mean size is within the margin. Agreement between methods doesn't show that they're right.", "quantities": [{"quantity": "N 1s binding energy from the clean face's vacuum level, in eV", "methods_and_checks": ["Plane-wave PAW DFT in VASP 6.6.1, as the difference of total energies with and without a core hole, corrected on a surface for the hole's periodic images. Each functional takes the same structure, which r²SCAN+rVV10 in our DFT code relaxed, mostly from a learned potential's proposal. Each element's binding energies are tied to one measured line, so the functionals' agreement on their size shows little, and it's their changes between members that test them. The runs have a frozen core, and on our test molecules r²SCAN's 2p shifts of Al, Si, P and S were on average 6 to 7% larger than all-electron PySCF's, by up to 0.6 eV, and some metals' were off by as large a share or more. A small shift whose initial- and final-state parts nearly cancel can be off by a larger one. A member with unlike atoms of an element gives the sort that its note names. Unless the quantity names an element, that atom can be of another element from one member to the next, as the one that binds comes first. Outside metals each face has its own zero, its vacuum level, so a change of binding energy between faces includes that of their potentials, and spectra wouldn't show it as it stands. Members can differ in their site and coverage, and their own records have the known errors."], "members": [{"member": "amorphous SiO₂ with 4.1 F per nm²", "note": "1s of N in NMe3, bonded to 3 C, and to Si of the surface; its sort is unchecked against measurements", "r²SCAN": 406.71, "HSE06": 406.82, "PBEsol": 406.84}, {"member": "amorphous SiO₂ with 4.1 OH per nm²", "note": "1s of N in NMe3 (which has no bond to the surface), bonded to 3 C; its sort is unchecked against measurements", "r²SCAN": 405.9, "HSE06": 405.96, "PBEsol": 406.04}, {"member": "dried amorphous SiO₂, with strained, exposed Si and 1.4 free OH per nm²", "note": "1s of N in NMe3, bonded to 3 C, and to Si of the surface; its sort is unchecked against measurements", "r²SCAN": 407.31, "HSE06": 407.41, "PBEsol": 407.42}], "agreement": {"margin": 0.1, "all methods": {"on_each_member's_sign": {"agree": 3, "disagree": 0}, "on_each_pair's_order": {"agree": 3, "disagree": 0}}, "HSE06 against r²SCAN": {"on_each_member's_sign": {"agree": 3, "disagree": 0}, "on_each_pair's_order": {"agree": 3, "disagree": 0}, "mean_difference": 0.09, "mean_absolute_difference_as_percent_of_the_mean_size": 0.0, "mean_absolute_difference_in_changes_between_members_as_percent_of_their_mean_size": 3.5}, "PBEsol against r²SCAN": {"on_each_member's_sign": {"agree": 3, "disagree": 0}, "on_each_pair's_order": {"agree": 3, "disagree": 0}, "mean_difference": 0.127, "mean_absolute_difference_as_percent_of_the_mean_size": 0.0, "mean_absolute_difference_in_changes_between_members_as_percent_of_their_mean_size": 2.1}}}, {"quantity": "shift from free NMe3's N bonded to 3 C, in eV", "methods_and_checks": ["Plane-wave PAW DFT in VASP 6.6.1, as the difference of total energies with and without a core hole, corrected on a surface for the hole's periodic images. Each functional takes the same structure, which r²SCAN+rVV10 in our DFT code relaxed, mostly from a learned potential's proposal. Each element's binding energies are tied to one measured line, so the functionals' agreement on their size shows little, and it's their changes between members that test them. The runs have a frozen core, and on our test molecules r²SCAN's 2p shifts of Al, Si, P and S were on average 6 to 7% larger than all-electron PySCF's, by up to 0.6 eV, and some metals' were off by as large a share or more. A small shift whose initial- and final-state parts nearly cancel can be off by a larger one. A member with unlike atoms of an element gives the sort that its note names. Unless the quantity names an element, that atom can be of another element from one member to the next, as the one that binds comes first. Outside metals each face has its own zero, its vacuum level, so a change of binding energy between faces includes that of their potentials, and spectra wouldn't show it as it stands. Members can differ in their site and coverage, and their own records have the known errors."], "members": [{"member": "amorphous SiO₂ with 4.1 F per nm²", "note": "1s of N in NMe3, bonded to 3 C, and to Si of the surface; counted from free NMe3's N bonded to 3 C; its sort is unchecked against measurements", "r²SCAN": 1.96, "HSE06": 2.04, "PBEsol": 1.92}, {"member": "amorphous SiO₂ with 4.1 OH per nm²", "note": "1s of N in NMe3 (which has no bond to the surface), bonded to 3 C; counted from free NMe3's N bonded to 3 C; its sort is unchecked against measurements", "r²SCAN": 1.15, "HSE06": 1.18, "PBEsol": 1.13}, {"member": "dried amorphous SiO₂, with strained, exposed Si and 1.4 free OH per nm²", "note": "1s of N in NMe3, bonded to 3 C, and to Si of the surface; counted from free NMe3's N bonded to 3 C; its sort is unchecked against measurements", "r²SCAN": 2.56, "HSE06": 2.62, "PBEsol": 2.5}], "agreement": {"margin": 0.1, "all methods": {"on_each_member's_sign": {"agree": 3, "disagree": 0}, "on_each_pair's_order": {"agree": 3, "disagree": 0}}, "HSE06 against r²SCAN": {"on_each_member's_sign": {"agree": 3, "disagree": 0}, "on_each_pair's_order": {"agree": 3, "disagree": 0}, "mean_difference": 0.0567, "mean_absolute_difference_as_percent_of_the_mean_size": 3.0, "mean_absolute_difference_in_changes_between_members_as_percent_of_their_mean_size": 3.5}, "PBEsol against r²SCAN": {"on_each_member's_sign": {"agree": 3, "disagree": 0}, "on_each_pair's_order": {"agree": 3, "disagree": 0}, "mean_difference": -0.04, "mean_absolute_difference_as_percent_of_the_mean_size": 2.1, "mean_absolute_difference_in_changes_between_members_as_percent_of_their_mean_size": 2.8}}}, {"quantity": "C 1s binding energy from the clean face's vacuum level, in eV", "methods_and_checks": ["Plane-wave PAW DFT in VASP 6.6.1, as the difference of total energies with and without a core hole, corrected on a surface for the hole's periodic images. Each functional takes the same structure, which r²SCAN+rVV10 in our DFT code relaxed, mostly from a learned potential's proposal. Each element's binding energies are tied to one measured line, so the functionals' agreement on their size shows little, and it's their changes between members that test them. The runs have a frozen core, and on our test molecules r²SCAN's 2p shifts of Al, Si, P and S were on average 6 to 7% larger than all-electron PySCF's, by up to 0.6 eV, and some metals' were off by as large a share or more. A small shift whose initial- and final-state parts nearly cancel can be off by a larger one. A member with unlike atoms of an element gives the sort that its note names. Unless the quantity names an element, that atom can be of another element from one member to the next, as the one that binds comes first. Outside metals each face has its own zero, its vacuum level, so a change of binding energy between faces includes that of their potentials, and spectra wouldn't show it as it stands. Members can differ in their site and coverage, and their own records have the known errors."], "members": [{"member": "amorphous SiO₂ with 4.1 F per nm²", "note": "1s of C in NMe3, bonded to 3 H and N; its sort is unchecked against measurements", "r²SCAN": 292.3, "HSE06": 292.34, "PBEsol": 292.25}, {"member": "amorphous SiO₂ with 4.1 OH per nm²", "note": "1s of C in NMe3 (which has no bond to the surface), bonded to 3 H and N; its sort is unchecked against measurements", "r²SCAN": 291.85, "HSE06": 291.87, "PBEsol": 291.81}, {"member": "dried amorphous SiO₂, with strained, exposed Si and 1.4 free OH per nm²", "note": "1s of C in NMe3, bonded to 3 H and N; its sort is unchecked against measurements", "r²SCAN": 292.37, "HSE06": 292.42, "PBEsol": 292.3}], "agreement": {"margin": 0.1, "all methods": {"on_each_member's_sign": {"agree": 3, "disagree": 0}, "on_each_pair's_order": {"agree": 2, "disagree": 0, "too_close_to_tell": 1}}, "HSE06 against r²SCAN": {"on_each_member's_sign": {"agree": 3, "disagree": 0}, "on_each_pair's_order": {"agree": 2, "disagree": 0, "too_close_to_tell": 1}, "mean_difference": 0.0367, "mean_absolute_difference_as_percent_of_the_mean_size": 0.0, "mean_absolute_difference_in_changes_between_members_as_percent_of_their_mean_size": 5.8}, "PBEsol against r²SCAN": {"on_each_member's_sign": {"agree": 3, "disagree": 0}, "on_each_pair's_order": {"agree": 2, "disagree": 0, "too_close_to_tell": 1}, "mean_difference": -0.0533, "mean_absolute_difference_as_percent_of_the_mean_size": 0.0, "mean_absolute_difference_in_changes_between_members_as_percent_of_their_mean_size": 5.8}}}, {"quantity": "shift from free NMe3's C bonded to 3 H and N, in eV", "methods_and_checks": ["Plane-wave PAW DFT in VASP 6.6.1, as the difference of total energies with and without a core hole, corrected on a surface for the hole's periodic images. Each functional takes the same structure, which r²SCAN+rVV10 in our DFT code relaxed, mostly from a learned potential's proposal. Each element's binding energies are tied to one measured line, so the functionals' agreement on their size shows little, and it's their changes between members that test them. The runs have a frozen core, and on our test molecules r²SCAN's 2p shifts of Al, Si, P and S were on average 6 to 7% larger than all-electron PySCF's, by up to 0.6 eV, and some metals' were off by as large a share or more. A small shift whose initial- and final-state parts nearly cancel can be off by a larger one. A member with unlike atoms of an element gives the sort that its note names. Unless the quantity names an element, that atom can be of another element from one member to the next, as the one that binds comes first. Outside metals each face has its own zero, its vacuum level, so a change of binding energy between faces includes that of their potentials, and spectra wouldn't show it as it stands. Members can differ in their site and coverage, and their own records have the known errors."], "members": [{"member": "amorphous SiO₂ with 4.1 F per nm²", "note": "1s of C in NMe3, bonded to 3 H and N; counted from free NMe3's C bonded to 3 H and N; its sort is unchecked against measurements", "r²SCAN": 1.03, "HSE06": 1.05, "PBEsol": 0.96}, {"member": "amorphous SiO₂ with 4.1 OH per nm²", "note": "1s of C in NMe3 (which has no bond to the surface), bonded to 3 H and N; counted from free NMe3's C bonded to 3 H and N; its sort is unchecked against measurements", "r²SCAN": 0.58, "HSE06": 0.58, "PBEsol": 0.53}, {"member": "dried amorphous SiO₂, with strained, exposed Si and 1.4 free OH per nm²", "note": "1s of C in NMe3, bonded to 3 H and N; counted from free NMe3's C bonded to 3 H and N; its sort is unchecked against measurements", "r²SCAN": 1.1, "HSE06": 1.13, "PBEsol": 1.02}], "agreement": {"margin": 0.1, "all methods": {"on_each_member's_sign": {"agree": 3, "disagree": 0}, "on_each_pair's_order": {"agree": 2, "disagree": 0, "too_close_to_tell": 1}}, "HSE06 against r²SCAN": {"on_each_member's_sign": {"agree": 3, "disagree": 0}, "on_each_pair's_order": {"agree": 2, "disagree": 0, "too_close_to_tell": 1}, "mean_difference": 0.0167, "mean_absolute_difference_as_percent_of_the_mean_size": 1.8, "mean_absolute_difference_in_changes_between_members_as_percent_of_their_mean_size": 5.8}, "PBEsol against r²SCAN": {"on_each_member's_sign": {"agree": 3, "disagree": 0}, "on_each_pair's_order": {"agree": 2, "disagree": 0, "too_close_to_tell": 1}, "mean_difference": -0.0667, "mean_absolute_difference_as_percent_of_the_mean_size": 7.4, "mean_absolute_difference_in_changes_between_members_as_percent_of_their_mean_size": 5.8}}}, {"quantity": "shift from the substrate's own line, of a surface atom that the species has changed, in eV", "methods_and_checks": ["Plane-wave PAW DFT in VASP 6.6.1, as the difference of total energies with and without a core hole, corrected on a surface for the hole's periodic images. Each functional takes the same structure, which r²SCAN+rVV10 in our DFT code relaxed, mostly from a learned potential's proposal. Each element's binding energies are tied to one measured line, so the functionals' agreement on their size shows little, and it's their changes between members that test them. The runs have a frozen core, and on our test molecules r²SCAN's 2p shifts of Al, Si, P and S were on average 6 to 7% larger than all-electron PySCF's, by up to 0.6 eV, and some metals' were off by as large a share or more. A small shift whose initial- and final-state parts nearly cancel can be off by a larger one. A member with unlike atoms of an element gives the sort that its note names. Unless the quantity names an element, that atom can be of another element from one member to the next, as the one that binds comes first. Outside metals each face has its own zero, its vacuum level, so a change of binding energy between faces includes that of their potentials, and spectra wouldn't show it as it stands. Members can differ in their site and coverage, and their own records have the known errors."], "members": [{"member": "amorphous SiO₂ with 4.1 F per nm²", "note": "2p3/2 of surface Si bonded to F and 3 O, and to N of the species; its sort is unchecked against measurements", "r²SCAN": 0.11, "HSE06": 0.14, "PBEsol": 0.08}, {"member": "dried amorphous SiO₂, with strained, exposed Si and 1.4 free OH per nm²", "note": "2p3/2 of surface Si bonded to 4 O, and to N of the species; its sort is unchecked against measurements", "r²SCAN": 0.31, "HSE06": 0.35, "PBEsol": 0.29}], "agreement": {"margin": 0.1, "all methods": {"on_each_member's_sign": {"agree": 1, "disagree": 0, "too_close_to_tell": 1}, "on_each_pair's_order": {"agree": 1, "disagree": 0}}, "HSE06 against r²SCAN": {"on_each_member's_sign": {"agree": 2, "disagree": 0}, "on_each_pair's_order": {"agree": 1, "disagree": 0}, "mean_difference": 0.035, "mean_absolute_difference_as_percent_of_the_mean_size": 16.7, "mean_absolute_difference_in_changes_between_members_as_percent_of_their_mean_size": 5.0}, "PBEsol against r²SCAN": {"on_each_member's_sign": {"agree": 1, "disagree": 0, "too_close_to_tell": 1}, "on_each_pair's_order": {"agree": 1, "disagree": 0}, "mean_difference": -0.025, "mean_absolute_difference_as_percent_of_the_mean_size": 11.9, "mean_absolute_difference_in_changes_between_members_as_percent_of_their_mean_size": 5.0}}}]}